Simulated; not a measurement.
{"formula": "Ca2Pd4As3P", "space_group": "P-4m2", "property": "plasma frequency and Fermi velocity", "method": {"name": "r²SCAN", "program": "The DFT code and BoltzTraP2 26.3.1", "known_error": "In our tests on 28 metals, its plasma frequencies missed the measured ones by 13% in the median and were mostly too high, most of all in the magnets Fe and FeSn, at 1.7 and 2.6 times the measured."}, "notes": ["BoltzTraP2 interpolated the bands from 680 irreducible k-points. The sums over the Fermi surface are at 300 K, without spin–orbit coupling. The plasma frequency is Drude's, unscreened. All electrons are taken to have one mean free path λ, which isn't calculated. Correlations that make electrons heavier are left out."], "values": {"plasma_frequency_eV": 4.08, "rms_fermi_velocity_1e5_m_per_s": 5.47, "resistivity_times_mean_free_path_1e-16_ohm_m2": 17.7, "lowest_plasma_frequency_eV": 3.2, "highest_plasma_frequency_eV": 4.46, "resistivity_times_mean_free_path_along_best_axis_1e-16_ohm_m2": 14.6, "resistivity_times_mean_free_path_along_worst_axis_1e-16_ohm_m2": 30.4}, "structure": {"cell": {"a": 4.331, "c": 9.964}, "sites": [["Ca", "2g", 0, 0.5, 0.2545], ["Pd", "1a", 0, 0, 0], ["Pd", "1b", 0.5, 0.5, 0], ["Pd", "2g", 0, 0.5, 0.6181], ["As", "1c", 0.5, 0.5, 0.5], ["As", "2g", 0, 0.5, 0.8637], ["P", "1d", 0, 0, 0.5]], "relaxed_in": "r²SCAN", "starting_structure": "a calculated one from the Alexandria database"}, "ground_state": {"method": "r²SCAN", "program": "dft", "energy_above_hull_meV_per_atom": 61, "magnetic_order": "none"}, "notes_on_the_results": {"notes": ["The plasma frequency is 4.46 eV in the ab plane and 3.20 along c, with a root mean square of 4.08. On their own k-mesh, these sums have 0.40 states per eV and atom at the Fermi level.", "The resistivity times λ is 14.6 × 10⁻¹⁶ Ω m² in the ab plane and 30.4 along c, with a harmonic mean of 17.7."]}, "run_times": {"this_property": ["r²SCAN single point with band energies (10 atoms, 256 k-points, bands at 50 k-points): 23 s on 4 vCPUs (AMD EPYC).", "r²SCAN single point with band energies, 6 runs (10 atoms, 256 k-points): from 14 s (bands at 126 k-points) to 42 s (bands at 680 k-points) on 16 vCPUs (AMD EPYC), summing to 3.0 min.", "BoltzTraP2, band interpolation and Boltzmann transport, 4 runs (10 atoms): from 5 s (5 bands, 50 irreducible k-points) to 8 s (5 bands, 680 irreducible k-points) on 4 vCPUs (Intel Xeon), summing to 27 s.", "Together these used 52 vCPU-minutes."]}}